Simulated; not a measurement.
{"formula": "FeCoIr", "space_group": "I4mm", "property": "plasma frequency and Fermi velocity", "method": {"name": "r²SCAN", "program": "The DFT code and BoltzTraP2 26.3.1", "known_error": "In our tests on 28 metals, its plasma frequencies missed the measured ones by 13% in the median and were mostly too high, most of all in the magnets Fe and FeSn, at 1.7 and 2.6 times the measured."}, "notes": ["BoltzTraP2 interpolated the bands from 525 irreducible k-points. The sums over the Fermi surface are at 300 K, without spin–orbit coupling. The plasma frequency is Drude's, unscreened. All electrons are taken to have one mean free path λ, which isn't calculated. Correlations that make electrons heavier are left out.", "These are the figures of the magnetic order that is given, and can change much with that order.", "The remaining notes are on the crystal's structure and ground state.", "r²SCAN puts the magnetic metals Cr, Fe and Co too low in energy beside many of their compounds, so one that has been made can seem unstable, most of all where that element is among its competing phases.", "The magnetic orders were compared without spin–orbit coupling, which is strong on Ir, and can change which is lowest.", "r²SCAN can give a metal moments that are too large, or that the real one lacks, and can choose the wrong order."], "caution": "The crystal's structure or ground state is in some doubt; see the notes after the results.", "structure": {"cell": {"a": 2.9, "c": 9.005}, "sites": [["Fe", "2a", 0, 0, 0], ["Co", "2a", 0, 0, 0.3514], ["Ir", "2a", 0, 0, 0.6723]], "relaxed_in": "r²SCAN", "starting_structure": "a calculated one from the Alexandria database"}, "values": {"plasma_frequency_eV": 6.03, "rms_fermi_velocity_1e5_m_per_s": 5.8, "resistivity_times_mean_free_path_1e-16_ohm_m2": 9.02, "lowest_plasma_frequency_eV": 5.41, "highest_plasma_frequency_eV": 6.31, "resistivity_times_mean_free_path_along_best_axis_1e-16_ohm_m2": 7.87, "resistivity_times_mean_free_path_along_worst_axis_1e-16_ohm_m2": 12.7, "spin_polarisation_of_current_percent": 49}, "ground_state": {"method": "r²SCAN", "program": "dft", "energy_above_hull_meV_per_atom": 39, "magnetic_order": "ferromagnetic"}, "notes_on_the_results": {"notes": ["The plasma frequency is 6.31 eV in the ab plane and 5.41 along c, with a root mean square of 6.03.", "The resistivity times λ is 7.87 × 10⁻¹⁶ Ω m² in the ab plane and 12.7 along c, with a harmonic mean of 9.02.", "The mean plasma frequency is 5.20 eV for the majority spin and 3.05 eV for the minority spin, which add in squares. In these sums the two spins have 0.16 and 0.37 states per eV and atom, with root-mean-square velocities of 9.15 and 3.51 × 10⁵ m/s. With one relaxation time, the current's spin polarisation is 49%, in favour of the majority spin.", "The remaining notes are on the crystal's structure and ground state.", "The crystal's relaxation moved far from the starting structure.", "The crystal's relaxation began in space group Imm2 with 3 atoms in the primitive cell, and ended within 0.03 Å of the higher symmetry of space group I4mm."]}, "run_times": {"this_property": ["r²SCAN single point with band energies, 2 runs (3 atoms, 6,561 k-points, spin-polarised): 29 s (bands at 320 k-points) and 50 s (bands at 180 k-points) on 4 vCPUs (AMD EPYC).", "r²SCAN single point with band energies (3 atoms, 6,561 k-points, bands at 525 k-points, spin-polarised): 17 s on 16 vCPUs (AMD EPYC).", "BoltzTraP2, band interpolation and Boltzmann transport, 2 runs (3 atoms, 7 bands): 18 s (525 irreducible k-points) and 20 s (180 irreducible k-points) on 4 vCPUs (Intel Xeon).", "Together these used 12 vCPU-minutes."]}}